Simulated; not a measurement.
{"formula": "Ru2NbAl", "space_group": "Fm-3m", "property": "optical response and colour of a metal", "method": {"name": "r²SCAN", "program": "dft", "known_error": "In our tests on 21 metals, its reflectance near 633 nm missed the measured one by 4 percentage points in the median, but by 19 to 28 in copper, TiN and AuAl₂, and in an earlier test by 38 in VN."}, "notes": ["The spectrum is that of independent particles, without local fields or spin–orbit coupling. The free electrons' damping isn't calculated, but taken as 0.1 eV. The transitions between bands are smeared by 0.1 eV, and their lifetimes, which would smooth peaks and dips, are left out.", "A reflectance is a flat surface's at normal incidence, and the colour is that of its mirror reflection in daylight. They and ε are means over polarisations. The film is free-standing and has that mean ε, and the sunlight is AM1.5G. The sphere is far smaller than the wavelength, and a value for a range is a mean over photon energy."], "caution": "Some of these results are doubtful; see the notes after them.", "structure": {"cell": {"a": 6.154}, "sites": [["Ru", "8c", 0.25, 0.25, 0.25], ["Nb", "4a", 0, 0, 0], ["Al", "4b", 0.5, 0.5, 0.5]], "relaxed_in": "r²SCAN", "starting_structure": "a measured one from the Crystallography Open Database"}, "values": {"unscreened_plasma_energy_of_free_electrons_eV": null, "lowest_plasmon_eV": null, "interband_onset_eV": null, "reflectance_percent": {"450 nm": 58, "550 nm": 54, "633 nm": 53, "650 nm": 53}, "permittivity_at_633_nm": {"ε1": 30, "ε2": 22}, "interband_ε2": {"0.5 eV": 6.4, "0.75 eV": 8.5, "1 eV": 11, "1.25 eV": 13, "1.5 eV": 17, "2 eV": 22, "3 eV": 36, "5 eV": 14}, "colour_CIELAB": {"L*": 79, "a*": -1, "b*": -3, "C*": 3}, "sunlight_absorbed_by_an_opaque_piece_percent": 46, "daylight_through_a_10_nm_film_percent": 13, "absorption_of_a_small_sphere_in_water_um2_per_um3": {"400 to 700 nm": 4.5, "700 to 1350 nm": 1.4}, "mean_interband_ε2_from_800_to_2500_nm": 11}, "ground_state": {"method": "r²SCAN", "program": "dft", "energy_above_hull_meV_per_atom": 0, "magnetic_order": "none"}, "notes_on_the_results": {"notes": ["In this method it is a semimetal, whose few free carriers depend on how the Fermi level is smeared. Their plasma energy comes out about 0.9 eV, which is too rough to count as a value, and the plasmon gets none either.", "Up to 8 eV, the mean ε₂ of the transitions between bands has a local peak of 43 at 3.3 eV. It is already over 1 at 0.3 eV, the lowest energy that is looked at, so no onset is given.", "The absorption of a small sphere of it in water has no strong, clear peak between 0.5 and 5 eV, but rises to 38 μm² per μm³ by 5 eV. The sphere's plasmon needs ε₁ near −3.5 and a small ε₂."]}, "run_times": {"this_property": ["r²SCAN single point with independent-particle optics (4 atoms, 1,024 k-points, 34 empty bands): 48 s on 4 vCPUs (AMD EPYC)."]}}